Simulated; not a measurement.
{"formula": "C8H5F3N2", "space_group": "P3_2", "property": "band gap", "method": {"name": "HSE06, without phonons or spin–orbit coupling, but for the values that name the coupling", "program": "dft", "known_error": "In our tests on crystals of molecules or rare-gas atoms, HSE06's gap was 2 to 4.6 eV narrower than our G₀W₀'s and 3.8 narrower than one measured band gap, though 0.3 above one edge of absorption."}, "structure": {"cell": {"a": 12.37, "c": 4.175}, "sites": [["C", "3a", -0.0033, 0.4371, 0], ["C", "3a", 0.0817, 0.298, 0.066], ["C", "3a", 0.0966, 0.524, 0.1767], ["C", "3a", 0.1823, 0.3856, 0.2486], ["C", "3a", 0.1875, 0.4982, 0.301], ["C", "3a", 0.3037, 0.0948, 0.1183], ["C", "3a", 0.3329, 0.0115, 0.2774], ["C", "3a", 0.3886, 0.2164, 0.9628], ["H", "3a", 0.0357, 0.9031, 0.3534], ["H", "3a", 0.1053, 0.6139, 0.2264], ["H", "3a", 0.114, 0.7484, 0.6794], ["H", "3a", 0.2626, 0.5683, 0.4458], ["H", "3a", 0.5303, 0.0736, 0.2425], ["N", "3a", 0.05, 0.1806, 0.9736], ["N", "3a", 0.1828, 0.0564, 0.1388], ["F", "3a", 0.3254, 0.2507, 0.7624], ["F", "3a", 0.4461, 0.3104, 0.1768], ["F", "3a", 0.4799, 0.2136, 0.7964]], "relaxed_in": "r²SCAN+rVV10", "starting_structure": "a measured one from the Crystallography Open Database"}, "values": {"band_gap_eV": 4.17, "gap_type": "direct", "valence_top_at": "M", "conduction_bottom_at": "M", "least_direct_gap_eV": 4.17, "band_gap_with_spin_orbit_eV": 4.17}, "ground_state": {"method": "r²SCAN+rVV10", "program": "dft", "energy_above_hull_meV_per_atom": 294, "band_gap_eV": 3.44, "magnetic_order": "none"}, "notes_on_the_results": {"notes": ["The valence bands are as high at Γ, to within 0.01 eV.", "Spin–orbit coupling doesn't change the gap in r²SCAN on this structure, and so is taken not to change HSE06's.", "The remaining notes are on the crystal's structure and ground state.", "Its volume ends 7% smaller than in the measured structure from which it began. The calculation leaves out thermal and zero-point expansion."]}, "run_times": {"this_property": ["HSE06 single point with band energies (54 atoms, 20 k-points, bands at 2 k-points): 58 s on 16 vCPUs (AMD EPYC).", "r²SCAN single point (54 atoms, 18 k-points): 17 s on 4 vCPUs (AMD EPYC).", "r²SCAN single point (54 atoms, 81 k-points): 22 s on 16 vCPUs (AMD EPYC).", "r²SCAN single point with band energies, 2 runs (54 atoms, 18 k-points): 13 s (bands at 11 k-points) and 16 s (bands at 27 k-points) on 16 vCPUs (AMD EPYC).", "r²SCAN+SOC single point with band energies (54 atoms, 18 k-points, with a search for the band edges over many further k-points): 1.8 min on 16 vCPUs (AMD EPYC).", "Together these used 59 vCPU-minutes.", "Of these, the runs added for a study of the band edges with spin–orbit coupling (methods run: r²SCAN, r²SCAN+SOC) used 43 vCPU-minutes.", "A calculation may also rest on runs that weren't added for it."]}}